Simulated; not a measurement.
{"formula": "CoIr7", "space_group": "Fm-3m", "property": "barrier to an atom's migration", "of": {"atom": "Ir", "mechanism": "interstitial", "path": "the easiest"}, "method": {"name": "a search for hops in the learned potential PET-OMat, which gave no path to be calculated in r²SCAN", "program": "UPET 0.3.1 and ASE 3.30", "known_error": "For self-interstitials in our tests, plain r²SCAN was within 0.06 eV of the measured barrier in four pure metals, and 0.8 eV above it in platinum."}, "notes": ["The search ran in the learned potential PET-OMat, in a supercell of 64 atoms that repeats every 10.8 Å, with the crystal's lattice held. The interstitial and its saddles were then relaxed again in a cell of 256 atoms (15.3 Å), whose energies are given.", "Within one search, any second potential only recalculates the energies, with no atom moved, and its figures aren't given here.", "The values leave out spin–orbit coupling.", "The remaining notes are on the crystal's structure and ground state.", "r²SCAN puts the magnetic metals Cr, Fe and Co too low in energy beside many of their compounds, so one that has been made can seem unstable, most of all where that element is among its competing phases.", "r²SCAN can give a metal moments that are too large, or that the real one lacks, and can choose the wrong order."], "caution": "The crystal's structure or ground state is in some doubt; see the notes after the results.", "values": {"barrier_eV": null}, "structure": {"cell": {"a": 7.643}, "sites": [["Co", "4a", 0, 0, 0], ["Ir", "4b", 0.5, 0.5, 0.5], ["Ir", "24d", 0, 0.25, 0.25]], "relaxed_in": "r²SCAN", "starting_structure": "a calculated one from the Alexandria database"}, "ground_state": {"method": "r²SCAN", "program": "dft", "energy_above_hull_meV_per_atom": 1, "magnetic_order": "ferromagnetic", "kind_of_order_is_decided_in_this_method": false}, "notes_on_the_results": {"notes": ["No barrier is given, since in the learned potential PET-OMat the extra Ir takes a site of Co and pushes that atom out, which would then move on in its place.", "The interstitial can rest in several forms. The lowest turned up only along one of the paths, and is a pair of Ir atoms 4.94 Å apart that share one Ir2 site (2 atoms of Co have moved up to 2.6 Å). Form A, which is 0.38 eV higher, is at (0.06, 0.50, 0.50), with 1 Co at 2.14 Å and 8 Ir at 2.52 to 2.71 Å (1 atom of Co has moved 1.7 Å).", "Energies are counted from the interstitial's lowest form. The lowest hops are one in which 2 atoms move together, by 2.41 and 2.41 Å, with its saddle at 1.74 eV; one in which 2 atoms move together, by 2.74 and 2.74 Å, at 1.75 eV. Of 5 candidate hops, 4 were followed to a saddle, and 2 of those proved to be several hops in a row.", "As the potential relaxes them, without DFT, the hops that it followed to a saddle cross the crystal in all three directions at 1.74 eV, which fails a check and may be far off. That figure doesn't count as a value. As the potential relaxes it, a form of the interstitial has equivalent places 0.6 Å apart, which the search counts as one. No saddle was sought for the step between them, so if the path needs that step, the barrier may be higher. Every barrier, place, length and energy here, but the perfect crystal's, comes from structures that the learned potential relaxed and DFT didn't.", "The remaining notes are on the crystal's structure and ground state.", "The magnetic order is undecided, since the lowest states are too close to rank with confidence."]}, "run_times": {"this_property": ["The learned potential PET-OMat, relaxations and nudged elastic bands for an interstitial's hops, then single points of the smaller cell in MACE-MPA-0 (65 atoms, at least 4 paths, minima and saddles relaxed again with 257 atoms): 95 min on 16 vCPUs (AMD EPYC)."]}}